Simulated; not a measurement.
{"formula": "CaMgAu2Al2", "space_group": "P-3m1", "property": "optical response and colour of a metal", "method": {"name": "r²SCAN", "program": "dft", "known_error": "In our tests on 21 metals, its reflectance near 633 nm missed the measured one by 4 percentage points in the median, but by 19 to 28 in copper, TiN and AuAl₂, and in an earlier test by 38 in VN."}, "notes": ["The spectrum is that of independent particles, without local fields or spin–orbit coupling. The free electrons' damping isn't calculated, but taken as 0.1 eV. The transitions between bands are smeared by 0.1 eV, and their lifetimes, which would smooth peaks and dips, are left out.", "A reflectance is a flat surface's at normal incidence, and the colour is that of its mirror reflection in daylight. They and ε are means over polarisations. The film is free-standing and has that mean ε, and the sunlight is AM1.5G. The sphere is far smaller than the wavelength, and a value for a range is a mean over photon energy. The dip is the lowest clear local minimum from 390 to 750 nm, and its place is only rough.", "r²SCAN puts the filled d bands of Au too high, so any transitions from them begin too low, in a true metal by some tenths of an eV.", "The lowest plasmon is taken as the first energy at which ε₁ rises through zero with an ε₂ under 2, or under 5 if that zero is sharp. The strongest peak of energy loss can lie far higher. Over 8 eV ε₁ often grazes zero, so the plasmon can be many eV wide, and another zero could have counted. Its energy hasn't been tested against measurement."], "structure": {"cell": {"a": 4.434, "c": 7.136}, "sites": [["Ca", "1a", 0, 0, 0], ["Mg", "1b", 0, 0, 0.5], ["Au", "2d", "1/3", "2/3", 0.2967], ["Al", "2d", "1/3", "2/3", 0.6974]], "relaxed_in": "r²SCAN", "starting_structure": "a calculated one from the Alexandria database"}, "values": {"unscreened_plasma_energy_of_free_electrons_eV": 5.95, "least_unscreened_plasma_energy_over_polarisations_eV": 3.42, "polarisation_of_plasmon_and_onset": "across c", "lowest_plasmon_eV": 8.34, "interband_onset_eV": null, "reflectance_percent": {"450 nm": 49, "550 nm": 57, "633 nm": 64, "650 nm": 66}, "permittivity_at_633_nm": {"ε1": -9.7, "ε2": 15}, "dip_in_reflectance": {"wavelength_nm": 490, "reflectance_percent": 44}, "interband_ε2": {"0.5 eV": 15, "0.75 eV": 30, "1 eV": 21, "1.25 eV": 20, "1.5 eV": 22, "2 eV": 14, "3 eV": 15, "5 eV": 5.0}, "plasmonic_quality_−ε1/ε2_at_633_nm": 0.66, "colour_CIELAB": {"L*": 80, "a*": 7, "b*": 8, "C*": 11}, "sunlight_absorbed_by_an_opaque_piece_percent": 34, "daylight_through_a_10_nm_film_percent": 35, "width_of_hyperbolic_range_eV": 0.57, "absorption_of_a_small_sphere_in_water_um2_per_um3": {"400 to 700 nm": 20, "700 to 1350 nm": 3.2}, "mean_interband_ε2_from_800_to_2500_nm": 22}, "ground_state": {"method": "r²SCAN", "program": "dft", "energy_above_hull_meV_per_atom": 19, "magnetic_order": "none"}, "notes_on_the_results": {"notes": ["The free electrons' plasma energy is 5.95 eV (6.9 across c and 3.4 along c). The plasmon is given for light polarised across c, where the crystal conducts best. That polarisation's ε₁ first rises through zero at 2.51 eV, but with an ε₂ of 10 that is too damped to count as a plasmon. The lowest zero that is sharp, or has little loss, is the plasmon at 8.34 eV.", "Up to 8 eV, the mean ε₂ of the transitions between bands has local peaks of 32 at 0.8 eV, 23 at 1.6 eV and 16 at 2.9 eV. For light polarised across c, the ε₂ of the transitions between bands is already over 1 at 0.3 eV, the lowest energy that is looked at, so no onset is given. A clear window, in which it stays under 1 just above the plasmon, is looked for only where the plasmon lies under 5 eV.", "At 633 nm, depending on the polarisation, it reflects 62% across c and 69% along c, a contrast of 6 points by the unrounded values.", "Between 0.5 and 5 eV, a small sphere of it in water absorbs with its most prominent peak at 2.36 eV, where its cross-section for each volume is 27 μm² per μm³ and ε is −3.0 + 8.3i for the polarisation that absorbs most. By 5 eV that cross-section has risen further, to 101. The sphere's plasmon needs ε₁ near −3.5 and a small ε₂.", "From 0.84 eV to 1.41 eV the crystal is hyperbolic: ε₁ is negative for one polarisation and positive for another, and in both larger in size than ε₂. The loss matters least at 1.08 eV, where ε is −41 + 25i across c and 22 + 9.6i along c. Its lower end is set by the positive ε₁, and just beyond it ε is 9.1 + 9.4i along c. Its upper end is set by the positive ε₁, and just beyond it ε is 32 + 32i along c."]}, "run_times": {"this_property": ["r²SCAN single point with independent-particle optics (6 atoms, 600 k-points, 74 bands, k·p interpolation between the k-points): 47 s on 4 vCPUs (AMD EPYC)."]}}